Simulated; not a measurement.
{"formula": "BaBiO3", "space_group": "C2/m", "property": "band gap under pressure", "method": {"name": "r²SCAN, from cells of slightly less and more volume with the shape and atoms relaxed, at 0 K", "program": "dft", "known_error": "In our tests of r²SCAN on nine mostly stiff crystals without moments, the gap's dE/d ln V was on average 1.0 eV from the measured one and its dE/dP 7 meV per GPa, though a soft crystal's error per GPa can be many times that."}, "notes": ["The slopes leave out spin–orbit coupling, which can change them."], "caution": "Some of these results are doubtful; see the notes after them.", "structure": {"cell": {"a": 10.641, "b": 6.15, "c": 6.207, "beta": 125.33}, "sites": [["Ba", "4i", 0.2489, 0, 0.7425], ["Bi", "2a", 0, 0, 0], ["Bi", "2d", 0, 0.5, 0.5], ["O", "4i", 0.2606, 0, 0.1886], ["O", "8j", 0.0396, 0.2577, 0.3011]], "relaxed_in": "r²SCAN", "starting_structure": "a measured one from the Crystallography Open Database"}, "values": {"gap_slope_with_pressure_meV_per_GPa": 1.9, "gap_slope_with_log_volume_eV": -0.22, "least_direct_gap_slope_with_log_volume_eV": -1.3, "hydrostatic_bulk_modulus_GPa": 118}, "measured": ["Measured: bulk modulus 157 GPa (high-pressure X-ray diffraction)."], "ground_state": {"method": "r²SCAN", "program": "dft", "energy_above_hull_meV_per_atom": 0, "band_gap_eV": 0.29, "band_gap_with_spin_orbit_eV": 0.22, "magnetic_order": "none"}, "notes_on_the_results": {"notes": ["With 1% less and more volume (steps of 0.01 in ln V), and the shape and atoms relaxed, the pressure changes by +1.21 and −1.16 GPa, which is a bulk modulus of 118 GPa. Each 1% of volume changes a by 0.33%, b by 0.37% and c by 0.27%, and the angles too.", "The r²SCAN gap changes by +4 meV when squeezed and by −1 meV when stretched, so dE/d ln V is −0.22 eV and dE/dP is 1.9 meV per GPa. The two sides differ, so that slope is rough.", "The least direct gap changes by +14 meV when squeezed and by −12 meV when stretched, so its dE/d ln V is −1.30 eV and its dE/dP is 11.0 meV per GPa.", "A slope of under 1 eV in the volume is within the method's error, so even its sign is unsure.", "The remaining notes are on the crystal's structure and ground state.", "In r²SCAN, a gap as narrow as this crystal's is often half the real one, or less."]}, "run_times": {"this_property": ["r²SCAN relaxation in a fixed cell, 7 runs (10 atoms, 6×6×6 k-mesh): from 5 s (1 step) to 23 s (5 steps) on 16 vCPUs (AMD EPYC), summing to 1.7 min.", "r²SCAN single point with band energies, 3 runs (10 atoms, 5×5×5 k-mesh, bands at 242 k-points): 8 to 10 s each on 16 vCPUs (AMD EPYC), summing to 28 s.", "Together these used 35 vCPU-minutes."]}}